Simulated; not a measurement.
{"formula": "Cu2Ga2Te3Se", "space_group": "C2", "property": "surface energy and band edges", "of": {"face": "(1 1 -1)", "terminations": ["GaTe, with CuTe at 0.16 Å beneath it as cut", "CuGaTeSe, with CuTe at 2.01 Å beneath it as cut"]}, "method": {"name": "r²SCAN+rVV10 on a slab, with HSE06 for the band edges that are marked so", "program": "dft", "known_error": "In our tests on ten faces, ionisation energies were on average 0.4 eV off in HSE06 and 0.8 in r²SCAN, and up to 1.1 and 1.7 too low (MgO), and seven faces' affinities 0.3 and 0.4 eV off on average, and up to 0.9 and 1.2; the surface energy is untested."}, "notes": ["The cut breaks 4.1 Cu–Te (2.55 to 2.57 Å), 2.0 Ga–Se (2.46 Å) and 2.0 Ga–Te (2.62 Å) bonds per nm², for the two new faces together.", "The slab's two sides differ, so its energy and stress are their means, and any pair of numbers is in the order of the terminations.", "The slab is bare and stoichiometric. A learned potential (PET-OMat) chose its cut and starting positions, from which r²SCAN+rVV10 relaxed it, with its middle held. A reconstruction may have been missed.", "The remaining notes are on the crystal's structure and ground state.", "r²SCAN+rVV10 puts Cu's and Ag's filled d levels too high, so such a compound's gap is typically 0.6 to 1.1 eV too narrow, and can close.", "With spin–orbit coupling a gap in r²SCAN+rVV10 is usually too narrow, so it needn't be nearer the real one than the gap without."], "structure": {"cell": {"a": 13.085, "b": 5.904, "c": 5.892, "beta": 116.36}, "sites": [["Cu", "4c", 0.1189, 0, 0.8558], ["Ga", "4c", 0.1216, 0.4752, 0.3824], ["Te", "2a", 0, 0.7449, 0], ["Te", "4c", 0.2497, 0.736, 0.7633], ["Se", "2b", 0, 0.2322, 0.5]], "relaxed_in": "r²SCAN+rVV10", "starting_structure": "a calculated one from the Open Quantum Materials Database", "slab": {"atoms": 40, "thickness_A": 20.9, "surface_cell": {"a": 7.18, "b": 7.21, "gamma": 109.1}}}, "values": {"mean_surface_energy_J_per_m2": 0.5, "ionisation_energy_eV": [4.87, 4.81], "electron_affinity_eV": [4.18, 4.12], "ionisation_energy_hse06_eV": [5.29, 5.21], "electron_affinity_hse06_eV": [3.94, 3.87], "mean_tensile_surface_stress_averaged_over_directions_N_per_m": 0.5, "outer_atoms_move_out_from_slab_middle_A": [{"Ga": -0.66, "Te": 0.06}, {"Se": 0.28, "Ga": -0.56, "Cu": -0.56, "Te": 0.04}]}, "ground_state": {"method": "r²SCAN+rVV10", "program": "dft", "energy_above_hull_meV_per_atom": 12, "magnetic_order": "none"}, "notes_on_the_results": {"notes": ["The values leave out spin–orbit coupling, which takes the crystal's gap from 0.69 to 0.56 eV, and can move both band edges.", "Another cut of this face gives 0.51 J/m², as the mean of its two sides."]}, "run_times": {"this_property": ["The learned potential PET-OMat, first guess at the structure, which DFT may not use (8 atoms): 8 s on 4 vCPUs (Intel Xeon).", "The learned potential PET-OMat, screening and relaxations of candidate slabs, 3 runs (at most 128 atoms): from 48 s (1 face) to 3.6 min (15 faces) on 16 vCPUs, summing to 5.3 min.", "r²SCAN+rVV10 single point, 13 runs: from 23 s (8 atoms, 144 k-points) to 11 min (32 atoms, 20 k-points, cell with vacuum) on 4 vCPUs, summing to 39 min.", "r²SCAN+rVV10 single point, 14 runs: from 19 s (24 atoms, 9 k-points, cell with vacuum) to 4.5 min (64 atoms, 40 k-points, cell with vacuum) on 16 vCPUs (AMD EPYC), summing to 14 min.", "r²SCAN+rVV10 relaxation in a fixed cell, 3 runs (24 atoms, 16 k-points, cell with vacuum, 5 steps): 86 s to 4.7 min each on 4 vCPUs, summing to 9.6 min.", "r²SCAN+rVV10 relaxation in a fixed cell, 6 runs (16 k-points, cell with vacuum): from 34 s (24 atoms, 5 steps) to 71 s (40 atoms, 6 steps) on 16 vCPUs (AMD EPYC), summing to 5.5 min.", "r²SCAN+rVV10 relaxation in a fixed cell (40 atoms, 16 k-points, cell with vacuum, 6 steps): 7 s on one H100 GPU.", "r²SCAN+rVV10 single point with band energies, 5 runs (cell with vacuum): from 85 s (32 atoms, 20 k-points, bands at 29 k-points) to 1.8 min (40 atoms, 16 k-points, bands at 20 k-points) on 16 vCPUs (AMD EPYC), summing to 8.1 min.", "r²SCAN+rVV10 single point with band energies, 2 runs (8 atoms, bands at 1 k-point): 15 s (75 k-points) and 17 s (5×5×5 k-mesh) on 4 vCPUs.", "HSE06 single point with band energies (8 atoms, 75 k-points, bands at 1 k-point): 27 s on 16 vCPUs (AMD EPYC).", "HSE06 single point, 5 runs (24 atoms, 9 k-points, cell with vacuum): 7.7 to 15 min each on 16 vCPUs (AMD EPYC), summing to 55 min.", "Together these used 27 vCPU-hours and 7 s of an H100.", "These runs were for 6 cuts of its faces together."]}}